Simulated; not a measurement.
{"material": "amorphous SiO₂/largely crystalline HfO₂ with an oxide layer of 50% Ga and 50% Sr", "family": "dipole layers between amorphous silica and largely crystalline hafnia", "design": {"dopant": "Sr", "codopant": "Ga", "share": 50}, "added_cations_1e14_per_cm2": {"Ga": 3.63, "Sr": 3.63}, "method": "Learned potentials made this structure. NEP89 quenched the two films, and PET-MAD relaxed them, and then, with every mass set to 25 u, melted the middle of the stack at 5000 K, held it at 3200 K for 4.5 ps, cooled it to 1400 K in 9 ps and then to 100 K, and relaxed it. r²SCAN at 500 eV (PAW, Γ point, dipole correction) then relaxed it for up to 12 steps, towards 0.12 eV/Å. Atoms tagged 0 stayed where the potentials put them, and those tagged 2 moved as one body. The undoped stacks' and crystalline oxides' values were calculated beforehand in the DFT code, with the same PAW files. A threshold shift is the vacuum step of a blank, which is the same stack with a layer of HfO₂, less this stack's.", "check_against_measurements": "This method missed its check: for six elements, differences between mean shifts were 0.32 V off, where 0.25 was allowed and predicting no change gives 0.44. That supports a large change's direction, and not its size. The other quantities are unchecked. No measured shift was compared for Ga. Measured with Sr alone, in other stacks: the most negative of five caps of unknown dose (Kirsch et al., Applied Physics Letters, 2008), whose shifts were 0.25 to 0.6 V in size (Sivasubramani et al., VLSI Symposium 2007).", "limits": "There is no silicon channel, gate metal or fixed charge, and the layer was put at the interface by hand. The potentials have no explicit long-range electrostatics. PET-MAD's energies favour large dipoles more than r²SCAN's do, so it probably exaggerates differences between layers. The slab's free faces can set its gap. The melt's height is fixed by an assumed volume for each oxide, which the added thickness mostly repeats.", "note": "This is one small glass. Its step scatters from glass to glass by 0.6 to 1.2 V, depending on the layer, so only the mean of many is a prediction. A state's shares are as the DFT code divides it among the atoms, and another division would give other shares.", "zero_of_the_shifts": "The blank only adds HfO₂ to HfO₂, which should shift nothing, yet its vacuum step lies 0.26 ± 0.05 V from that of the stack with no layer, for an unknown cause. So the zero of these shifts is unsure by about that much, and those from the blank were mostly more negative than the measured ones.", "threshold_shift_of_all_cells_V": {"mean": -0.615, "standard_error": 0.08, "cells": 128, "mean_from_the_stack_with_no_layer": -0.35}, "r2SCAN": {"vacuum_step_hafnia_less_silica_eV": -2.605, "slab_gap_eV": 3.278, "highest_filled_state_shares": {"Si": 0.04, "O": 0.94, "Hf": 0.0, "Sr": 0.02, "Ga": 0.0}, "lowest_empty_state_shares": {"Si": 0.0, "O": 0.43, "Hf": 0.49, "Sr": 0.0, "Ga": 0.08}, "threshold_shift_V": 0.203, "largest_force_left_eV_per_angstrom": 0.057, "dopants": {"Ga": {"effective_coordination_number": 3.88, "oxygen_bond_angstrom": 1.855, "share_of_its_oxygens_on_Si": 0.31, "share_of_its_oxygens_on_Hf": 0.69}, "Sr": {"effective_coordination_number": 4.58, "oxygen_bond_angstrom": 2.492, "share_of_its_oxygens_on_Si": 0.53, "share_of_its_oxygens_on_Hf": 0.59}}, "Si_O_Si_bridges": 42, "oxygens_on_one_Si": 12, "O_O_bonds": 0}, "structure_from_the_learned_potentials": {"cell_angstrom": [10.5, 10.5, 29.0], "elements": "Si O O O O O Si Si Si O O Si O O O O Si O Si O O Si Si O O O Si O O Si O O Si Si O Si O Si O O Si Si Si O O O O O Si O O O O O O O O O Si O O O Si O Si O Si O O O Si O Hf Hf Hf O O O O O O O O O O O O Hf Hf Hf O O Hf Hf Hf O Hf Hf O Hf Hf O O O O O Hf O O O Hf Hf O Hf O O O Hf O Hf O O O O O O O O Hf O O O O O O Hf Hf Hf O Hf O O O O O O Sr O Ga O O Ga O Sr O O Ga O Ga Sr O Sr", "tags": "111000101110100101011000000101000111100011001001010100101011011010010101222211222112211111121122212121211122111121112212211112222212212122211122111111111111111111", "positions_angstrom": [[9.541, 6.598, 10.806], [9.298, 5.222, 9.89], [4.442, 9.918, 10.07], [1.648, 9.165, 5.725], [3.771, 7.743, 5.347], [7.476, 1.032, 5.988], [2.715, 4.877, 14.835], [8.667, 5.42, 8.401], [0.13, 6.011, 13.529], [2.089, 3.677, 15.703], [5.465, 3.73, 11.547], [5.131, 8.196, 6.134], [1.888, 1.176, 16.079], [7.151, 5.95, 8.281], [3.136, 3.356, 7.291], [9.572, 4.724, 13.604], [9.757, 3.975, 6.379], [7.273, 2.43, 15.23], [4.71, 3.02, 7.263], [3.389, 2.426, 10.736], [1.884, 4.257, 9.487], [0.182, 9.459, 6.341], [2.316, 7.725, 6.044], [6.136, 0.165, 8.01], [9.752, 8.157, 6.004], [8.655, 4.036, 7.568], [6.038, 0.501, 6.451], [1.723, 9.303, 10.851], [9.465, 2.635, 5.574], [2.264, 3.629, 10.963], [4.958, 1.707, 6.325], [1.26, 6.576, 5.624], [10.224, 6.617, 6.189], [3.366, 8.943, 10.929], [1.029, 7.538, 17.79], [4.963, 2.617, 10.42], [10.332, 7.3, 14.444], [5.891, 5.716, 7.293], [1.317, 1.88, 8.592], [0.708, 3.971, 7.096], [5.943, 10.477, 9.739], [4.513, 4.798, 12.397], [0.189, 0.71, 8.751], [9.818, 6.382, 7.76], [9.539, 9.262, 12.053], [0.458, 9.828, 7.917], [9.933, 0.17, 5.625], [6.008, 1.396, 10.574], [9.016, 1.282, 6.342], [1.008, 3.074, 11.725], [6.062, 6.858, 6.118], [10.263, 0.287, 10.232], [9.345, 1.273, 7.962], [4.539, 5.926, 8.184], [3.53, 7.575, 10.018], [2.402, 7.455, 7.654], [8.042, 6.768, 11.308], [9.585, 5.311, 5.451], [0.106, 9.248, 10.801], [3.119, 4.866, 11.601], [4.741, 8.423, 7.705], [3.707, 8.864, 12.454], [0.986, 2.546, 16.066], [5.104, 2.772, 8.807], [7.911, 9.635, 12.174], [5.697, 9.625, 5.628], [1.774, 3.389, 8.161], [10.096, 7.914, 10.0], [5.662, 4.224, 6.693], [5.306, 6.193, 12.475], [3.788, 7.325, 8.461], [7.159, 9.747, 10.667], [4.4, 4.558, 23.213], [7.901, 9.811, 23.231], [6.15, 1.894, 22.116], [7.9, 0.779, 21.839], [6.835, 9.741, 18.377], [9.317, 0.103, 16.22], [6.152, 8.516, 23.6], [4.402, 3.305, 21.628], [7.904, 8.56, 21.646], [10.048, 2.758, 15.382], [6.689, 9.981, 15.469], [6.148, 5.706, 23.646], [6.147, 0.46, 23.652], [4.053, 4.447, 13.967], [6.119, 2.337, 20.031], [8.412, 4.292, 15.205], [5.356, 9.58, 16.882], [9.715, 0.892, 18.061], [2.662, 4.567, 20.102], [4.4, 0.778, 21.831], [7.864, 8.569, 19.465], [9.964, 6.072, 18.227], [4.4, 9.813, 23.228], [0.9, 0.779, 21.832], [0.9, 4.56, 23.218], [7.888, 3.286, 19.609], [4.403, 8.558, 21.644], [6.176, 6.122, 17.826], [7.899, 4.558, 23.216], [4.281, 3.009, 17.977], [2.65, 0.462, 23.649], [3.585, 9.131, 16.095], [7.902, 2.117, 17.91], [2.657, 7.741, 19.959], [2.652, 7.148, 22.125], [9.647, 3.266, 23.592], [6.567, 4.49, 16.7], [4.247, 5.88, 18.42], [4.5, 4.006, 19.655], [0.894, 8.732, 19.459], [9.653, 8.519, 23.602], [6.129, 2.511, 16.954], [9.577, 4.561, 19.45], [7.172, 8.515, 13.134], [7.901, 6.034, 21.833], [9.65, 1.897, 22.12], [5.982, 7.576, 19.872], [9.652, 7.15, 22.126], [2.652, 5.707, 23.646], [3.096, 6.094, 15.859], [1.239, 10.358, 18.288], [9.498, 9.807, 19.273], [4.074, 9.964, 18.714], [2.652, 3.267, 23.584], [0.896, 3.306, 21.634], [9.652, 0.462, 23.653], [2.65, 1.896, 22.114], [7.9, 3.307, 21.631], [5.851, 7.576, 16.544], [9.65, 5.707, 23.646], [0.902, 6.031, 21.832], [4.8, 1.049, 16.718], [0.901, 8.557, 21.644], [1.074, 3.538, 19.533], [0.9, 9.813, 23.227], [6.151, 7.149, 22.124], [6.149, 3.264, 23.585], [3.021, 1.067, 17.94], [9.65, 2.035, 19.945], [9.268, 5.422, 16.513], [4.402, 6.032, 21.828], [2.65, 8.519, 23.598], [2.507, 1.953, 19.771], [0.64, 2.469, 17.74], [8.196, 7.929, 15.483], [8.049, 0.554, 13.056], [4.341, 8.51, 19.771], [7.35, 5.843, 14.379], [1.626, 5.463, 13.826], [7.058, 6.65, 12.763], [6.478, 4.8, 19.432], [9.332, 2.768, 11.856], [0.154, 6.325, 11.927], [8.053, 7.09, 18.097], [2.586, 6.176, 17.64], [9.825, 7.38, 19.948], [7.953, 0.684, 14.943], [4.511, 7.781, 14.28], [1.227, 5.026, 18.072], [1.286, 9.234, 15.675]]}, "structure_after_r2SCAN": {"cell_angstrom": [10.5, 10.5, 29.0], "elements": "Si O O O O O Si Si Si O O Si O O O O Si O Si O O Si Si O O O Si O O Si O O Si Si O Si O Si O O Si Si Si O O O O O Si O O O O O O O O O Si O O O Si O Si O Si O O O Si O Hf Hf Hf O O O O O O O O O O O O Hf Hf Hf O O Hf Hf Hf O Hf Hf O Hf Hf O O O O O Hf O O O Hf Hf O Hf O O O Hf O Hf O O O O O O O O Hf O O O O O O Hf Hf Hf O Hf O O O O O O Sr O Ga O O Ga O Sr O O Ga O Ga Sr O Sr", "tags": "111000101110100101011000000101000111100011001001010100101011011010010101222211222112211111121122212121211122111121112212211112222212212122211122111111111111111111", "positions_angstrom": [[9.596, 6.684, 10.673], [9.318, 5.247, 9.882], [4.495, 9.906, 10.093], [1.648, 9.165, 5.725], [3.771, 7.743, 5.347], [7.476, 1.032, 5.988], [2.717, 4.956, 14.663], [8.667, 5.42, 8.401], [0.162, 6.106, 13.377], [2.069, 3.715, 15.44], [5.524, 3.736, 11.504], [5.131, 8.196, 6.134], [1.858, 1.223, 15.8], [7.151, 5.95, 8.281], [3.136, 3.356, 7.291], [9.59, 4.845, 13.412], [9.757, 3.975, 6.379], [7.258, 2.522, 14.919], [4.71, 3.02, 7.263], [3.428, 2.424, 10.738], [1.846, 4.235, 9.501], [0.182, 9.459, 6.341], [2.316, 7.725, 6.044], [6.136, 0.165, 8.01], [9.752, 8.157, 6.004], [8.655, 4.036, 7.568], [6.038, 0.501, 6.451], [1.759, 9.373, 10.776], [9.465, 2.635, 5.574], [2.32, 3.636, 10.955], [4.958, 1.707, 6.325], [1.26, 6.576, 5.624], [10.224, 6.617, 6.189], [3.38, 8.957, 10.91], [0.947, 7.645, 17.513], [4.998, 2.606, 10.41], [10.348, 7.359, 14.334], [5.891, 5.716, 7.293], [1.317, 1.88, 8.592], [0.708, 3.971, 7.096], [5.975, 10.48, 9.704], [4.582, 4.866, 12.258], [0.189, 0.71, 8.751], [9.818, 6.382, 7.76], [9.601, 9.244, 11.999], [0.458, 9.828, 7.917], [9.933, 0.17, 5.625], [6.03, 1.383, 10.565], [9.016, 1.282, 6.342], [1.142, 3.104, 11.837], [6.062, 6.858, 6.118], [10.276, 0.329, 10.243], [9.345, 1.273, 7.962], [4.539, 5.926, 8.184], [3.536, 7.584, 10.017], [2.402, 7.455, 7.654], [8.095, 6.964, 11.126], [9.585, 5.311, 5.451], [0.153, 9.273, 10.736], [3.192, 4.909, 11.475], [4.741, 8.423, 7.705], [3.617, 8.863, 12.458], [0.949, 2.587, 15.745], [5.104, 2.772, 8.807], [7.978, 9.668, 12.037], [5.697, 9.625, 5.628], [1.774, 3.389, 8.161], [10.156, 7.992, 9.86], [5.662, 4.224, 6.693], [5.361, 6.265, 12.232], [3.788, 7.325, 8.461], [7.25, 9.766, 10.54], [4.364, 4.664, 22.904], [7.864, 9.917, 22.923], [6.114, 2.0, 21.808], [7.864, 0.885, 21.53], [6.793, 9.84, 18.111], [9.34, 0.16, 15.962], [6.115, 8.623, 23.292], [4.365, 3.412, 21.32], [7.867, 8.666, 21.337], [10.037, 2.746, 14.989], [6.711, 10.144, 15.26], [6.112, 5.812, 23.337], [6.11, 0.566, 23.344], [4.115, 4.609, 13.849], [6.094, 2.415, 19.728], [8.358, 4.379, 14.933], [5.335, 9.69, 16.602], [9.706, 0.975, 17.788], [2.623, 4.674, 19.812], [4.364, 0.884, 21.522], [7.819, 8.652, 19.168], [9.918, 6.151, 17.975], [4.363, 9.919, 22.92], [0.863, 0.886, 21.523], [0.864, 4.666, 22.91], [7.85, 3.372, 19.294], [4.366, 8.664, 21.336], [6.139, 6.193, 17.528], [7.862, 4.664, 22.908], [4.229, 3.072, 17.68], [2.614, 0.569, 23.34], [3.569, 9.143, 15.882], [7.873, 2.213, 17.586], [2.629, 7.837, 19.627], [2.615, 7.254, 21.817], [9.61, 3.372, 23.283], [6.464, 4.556, 16.399], [4.229, 5.967, 18.172], [4.448, 4.087, 19.343], [0.835, 8.839, 19.158], [9.617, 8.625, 23.293], [6.091, 2.576, 16.614], [9.554, 4.65, 19.208], [7.197, 8.598, 13.006], [7.864, 6.14, 21.524], [9.613, 2.003, 21.812], [5.944, 7.67, 19.585], [9.615, 7.256, 21.818], [2.616, 5.813, 23.338], [3.072, 6.149, 15.711], [1.207, 10.499, 18.079], [9.456, 9.877, 18.971], [4.065, 10.089, 18.438], [2.615, 3.373, 23.275], [0.859, 3.412, 21.326], [9.615, 0.568, 23.344], [2.614, 2.002, 21.806], [7.863, 3.413, 21.323], [5.86, 7.682, 16.285], [9.614, 5.813, 23.338], [0.865, 6.137, 21.524], [4.731, 1.137, 16.397], [0.864, 8.663, 21.336], [1.04, 3.638, 19.23], [0.864, 9.919, 22.919], [6.114, 7.255, 21.816], [6.112, 3.371, 23.277], [2.995, 1.168, 17.643], [9.611, 2.118, 19.642], [9.195, 5.361, 16.338], [4.365, 6.138, 21.519], [2.614, 8.625, 23.29], [2.491, 2.077, 19.487], [0.588, 2.574, 17.414], [8.208, 8.073, 15.289], [8.145, 0.609, 12.864], [4.312, 8.614, 19.463], [7.346, 5.951, 14.169], [1.667, 5.577, 13.641], [7.086, 6.76, 12.548], [6.456, 4.88, 19.13], [9.486, 2.686, 11.913], [0.214, 6.478, 11.798], [8.022, 7.17, 17.807], [2.538, 6.327, 17.468], [9.776, 7.471, 19.671], [8.011, 0.793, 14.721], [4.497, 7.642, 14.157], [1.189, 5.134, 17.808], [1.334, 9.322, 15.22]]}, "run_times": ["melt and quench of 2 cells with the learned potential PET-MAD, 64 runs (162 atoms): 2,303 to 5,479 s each on 4 vCPUs (AMD EPYC, Intel Xeon).", "r²SCAN relaxation, 128 runs (162 atoms): 106 to 926 s each on 16 vCPUs (AMD EPYC, Intel Xeon).", "HSE06 single point, 4 runs (162 atoms): 407 to 569 s each on 16 vCPUs (AMD EPYC)."]}